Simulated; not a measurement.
{"material": "amorphous SiO₂/largely crystalline HfO₂ with an oxide layer of 50% Tb and 50% Ti", "family": "dipole layers between amorphous silica and largely crystalline hafnia", "design": {"dopant": "Tb", "codopant": "Ti", "share": 50}, "added_cations_1e14_per_cm2": {"Tb": 3.63, "Ti": 3.63}, "method": "Learned potentials made this structure. NEP89 quenched the two films, and PET-MAD relaxed them, and then, with every mass set to 25 u, melted the middle of the stack at 5000 K, held it at 3200 K for 4.5 ps, cooled it to 1400 K in 9 ps and then to 100 K, and relaxed it. r²SCAN in our DFT code at 500 eV (PAW, Γ point, dipole correction) then relaxed it for up to 12 steps, towards 0.12 eV/Å. Atoms tagged 0 stayed where the potentials put them, and those tagged 2 moved as one body. The undoped stacks' and crystalline oxides' values were calculated beforehand in our DFT code, with the same PAW files. A threshold shift is the vacuum step of a blank, which is the same stack with a layer of HfO₂, less this stack's. The learned potential is poor for open 4f shells, so it melted Y in place of Tb, and only the DFT relaxation tells the two apart. There Tb is trivalent, with its 4f electrons held in the core, so their levels are left out of the gap.", "check_against_measurements": "This method missed its check: for six elements, differences between mean shifts were 0.32 V off, where 0.25 was allowed and predicting no change gives 0.44. That supports a large change's direction, and not its size. The other quantities are unchecked. No measured shift was compared for Tb. Measured with Ti alone, in other stacks: about +0.25 V for 1 nm of its oxide (Maeng et al., Applied Physics Letters 96, 082905, 2010).", "limits": "There is no silicon channel, gate metal or fixed charge, and the layer was put at the interface by hand. The potentials have no explicit long-range electrostatics. PET-MAD's energies favour large dipoles more than r²SCAN's do, so it probably exaggerates differences between layers. The slab's free faces can set its gap. The melt's height is fixed by an assumed volume for each oxide, which the added thickness mostly repeats.", "note": "This is one small glass. Its step scatters from glass to glass by 0.6 to 1.2 V, depending on the layer, so only the mean of many is a prediction. A state's shares are as our DFT code divides it among the atoms, and another division would give other shares.", "caution": "Some of these results are doubtful; see the notes after them.", "zero_of_the_shifts": "The blank only adds HfO₂ to HfO₂, which should shift nothing, yet its vacuum step lies 0.26 ± 0.05 V from that of the stack with no layer, for an unknown cause. So the zero of these shifts is unsure by about that much, and those from the blank were mostly more negative than the measured ones. This layer's mean shift is negative from the blank and positive from the stack with no layer, so the calculation doesn't show which way it moves a threshold.", "threshold_shift_of_all_cells_V": {"mean": -0.234, "standard_error": 0.068, "cells": 128, "mean_from_the_stack_with_no_layer": 0.031}, "r2SCAN": {"vacuum_step_hafnia_less_silica_eV": -0.958, "slab_gap_eV": 3.52, "highest_filled_state_shares": {"Si": 0.0, "O": 0.96, "Hf": 0.04, "Ti": 0.0, "Tb": 0.0}, "lowest_empty_state_shares": {"Si": 0.0, "O": 0.26, "Hf": 0.13, "Ti": 0.6, "Tb": 0.01}, "threshold_shift_V": -0.446, "largest_force_left_eV_per_angstrom": 0.069, "dopants": {"Tb": {"effective_coordination_number": 5.54, "oxygen_bond_angstrom": 2.299, "share_of_its_oxygens_on_Si": 0.37, "share_of_its_oxygens_on_Hf": 0.63}, "Ti": {"effective_coordination_number": 4.15, "oxygen_bond_angstrom": 1.852, "share_of_its_oxygens_on_Si": 0.18, "share_of_its_oxygens_on_Hf": 0.76}}, "Si_O_Si_bridges": 44, "oxygens_on_one_Si": 9, "O_O_bonds": 0}, "structure_from_the_learned_potentials": {"cell_angstrom": [10.5, 10.5, 29.0], "elements": "Si O Si O O Si Si O Si O O O O Si O Si O O O O Si O Si O O Si Si Si O O O O Si O O Si O O O Si O O O Si O Si O O O O O O O Si Si O O O O O O O Si Si Si O Si O O Si O O O Hf O O O Hf Hf O Hf O O O O O O O O O O Hf O O O Hf O O O Hf O O O O O Hf O O O Hf O Hf O Hf Hf O Hf O O O O O Hf Hf O Hf Hf O O O Hf O Hf Hf O O Hf O O O Hf O Hf Hf Ti O O O O O Ti Tb O O O O O O Tb O Tb Ti Ti O O Tb", "tags": "0000110001101111111110100001111010101101010011010100110011100000000011001221112122121221222111111121221122212212212212111222111122122112212221111111111111111111111111", "positions_angstrom": [[4.75, 7.036, 8.679], [2.42, 5.132, 5.933], [0.911, 1.338, 6.198], [9.968, 1.146, 5.429], [8.386, 0.694, 12.013], [7.318, 5.647, 9.34], [4.015, 5.354, 6.311], [6.361, 6.863, 8.889], [9.177, 10.267, 5.862], [10.111, 8.066, 9.821], [5.658, 0.576, 11.901], [8.077, 5.046, 8.032], [4.647, 4.072, 12.251], [4.249, 0.653, 11.062], [6.385, 4.632, 10.217], [9.16, 7.457, 11.0], [0.178, 10.005, 12.511], [8.101, 7.214, 14.164], [4.521, 0.854, 9.482], [2.092, 8.734, 9.557], [1.684, 4.664, 9.435], [4.184, 5.686, 7.92], [3.043, 8.307, 10.819], [8.884, 2.545, 8.144], [4.571, 6.675, 5.523], [6.017, 2.934, 6.286], [1.333, 4.062, 6.527], [7.042, 1.314, 11.413], [2.369, 7.542, 12.028], [5.752, 7.658, 13.176], [3.589, 9.738, 11.413], [9.097, 10.41, 7.502], [0.37, 3.553, 11.888], [2.568, 8.235, 5.542], [3.322, 1.894, 11.597], [8.727, 3.839, 7.171], [7.981, 8.417, 11.694], [7.049, 1.203, 9.785], [7.56, 3.459, 6.081], [7.255, 8.248, 13.154], [10.188, 4.301, 6.534], [6.829, 5.244, 12.854], [1.618, 2.688, 5.692], [0.97, 7.788, 8.895], [1.4, 6.227, 9.123], [9.938, 0.583, 11.551], [4.386, 8.223, 7.619], [9.591, 4.297, 12.459], [6.209, 0.022, 7.538], [9.903, 0.642, 9.921], [0.701, 8.116, 7.36], [10.209, 9.089, 5.342], [3.036, 4.314, 10.267], [3.257, 3.543, 11.664], [6.171, 10.5, 5.908], [0.667, 1.459, 7.798], [8.441, 6.181, 10.344], [1.902, 3.862, 12.584], [4.192, 7.38, 10.141], [5.818, 1.536, 5.447], [7.659, 10.104, 5.332], [1.819, 3.884, 8.048], [4.148, 8.184, 5.996], [5.887, 1.155, 8.648], [1.2, 8.951, 6.056], [4.926, 4.071, 5.894], [9.696, 1.158, 8.388], [5.078, 9.391, 5.407], [9.974, 6.979, 12.303], [6.215, 4.237, 11.786], [1.77, 10.483, 6.068], [5.759, 2.565, 7.857], [2.037, 0.827, 20.01], [4.302, 2.561, 23.244], [0.302, 9.565, 21.655], [7.128, 7.823, 20.045], [0.806, 9.688, 18.461], [0.576, 7.882, 17.684], [6.968, 7.811, 22.141], [2.006, 2.646, 18.264], [4.305, 6.06, 23.242], [3.159, 0.812, 23.665], [4.882, 0.638, 15.595], [5.601, 7.81, 23.613], [8.265, 4.825, 15.033], [0.304, 6.063, 21.655], [5.552, 9.564, 21.657], [4.624, 2.719, 18.004], [0.349, 4.311, 23.61], [8.078, 2.561, 21.852], [8.08, 6.062, 21.85], [3.48, 2.209, 19.664], [0.374, 4.21, 16.769], [2.706, 8.122, 17.268], [1.705, 5.999, 18.287], [0.793, 4.239, 18.714], [5.593, 4.564, 15.839], [0.423, 5.921, 14.439], [8.408, 4.312, 23.663], [8.17, 6.131, 19.462], [5.55, 2.563, 21.656], [3.16, 7.812, 23.664], [6.96, 9.435, 17.584], [9.955, 8.518, 16.148], [0.299, 2.56, 21.652], [9.554, 2.56, 23.24], [3.158, 4.312, 23.668], [4.504, 0.388, 19.532], [5.6, 4.31, 23.613], [9.556, 9.56, 23.243], [9.713, 7.085, 18.778], [9.553, 6.06, 23.24], [0.352, 0.812, 23.612], [6.456, 5.908, 14.7], [1.717, 4.312, 22.139], [2.83, 9.562, 21.853], [8.236, 2.589, 19.505], [5.552, 6.061, 21.656], [5.145, 7.406, 15.692], [2.862, 5.75, 15.515], [7.509, 2.945, 17.688], [8.41, 0.813, 23.668], [4.304, 9.562, 23.242], [6.967, 0.812, 22.142], [6.948, 4.252, 19.931], [6.166, 9.532, 19.4], [2.926, 9.556, 19.136], [7.232, 0.838, 19.974], [2.827, 2.562, 21.854], [2.831, 6.06, 21.853], [3.222, 6.32, 19.682], [5.6, 0.813, 23.614], [1.717, 0.811, 22.138], [8.14, 9.5, 15.999], [8.476, 0.807, 15.76], [8.079, 9.562, 21.859], [1.719, 7.812, 22.139], [9.486, 4.393, 19.575], [8.41, 7.809, 23.667], [0.351, 7.813, 23.611], [6.966, 4.312, 22.139], [7.26, 5.89, 17.759], [1.511, 4.237, 15.148], [6.028, 4.334, 17.751], [3.854, 1.667, 16.534], [0.294, 1.927, 11.996], [4.41, 5.69, 18.164], [9.934, 2.046, 18.489], [0.16, 2.955, 14.453], [7.106, 9.506, 14.196], [9.301, 5.604, 13.707], [1.018, 8.073, 13.524], [4.47, 8.237, 19.334], [2.47, 9.61, 14.292], [2.501, 4.327, 20.066], [2.76, 2.54, 15.271], [6.946, 2.814, 11.942], [0.541, 1.03, 16.251], [9.173, 2.757, 16.126], [0.498, 4.004, 10.33], [4.646, 9.278, 14.427], [0.925, 1.009, 17.95], [3.762, 6.71, 16.68], [2.888, 0.419, 17.484], [2.0, 7.863, 20.018], [1.299, 1.024, 14.187]]}, "structure_after_r2SCAN": {"cell_angstrom": [10.5, 10.5, 29.0], "elements": "Si O Si O O Si Si O Si O O O O Si O Si O O O O Si O Si O O Si Si Si O O O O Si O O Si O O O Si O O O Si O Si O O O O O O O Si Si O O O O O O O Si Si Si O Si O O Si O O O Hf O O O Hf Hf O Hf O O O O O O O O O O Hf O O O Hf O O O Hf O O O O O Hf O O O Hf O Hf O Hf Hf O Hf O O O O O Hf Hf O Hf Hf O O O Hf O Hf Hf O O Hf O O O Hf O Hf Hf Ti O O O O O Ti Tb O O O O O O Tb O Tb Ti Ti O O Tb", "tags": "0000110001101111111110100001111010101101010011010100110011100000000011001221112122121221222111111121221122212212212212111222111122122112212221111111111111111111111111", "positions_angstrom": [[4.75, 7.036, 8.679], [2.42, 5.132, 5.933], [0.911, 1.338, 6.198], [9.968, 1.146, 5.429], [8.413, 0.786, 12.0], [7.342, 5.67, 9.325], [4.015, 5.354, 6.311], [6.361, 6.863, 8.889], [9.177, 10.267, 5.862], [10.079, 8.162, 9.665], [5.646, 0.661, 11.91], [8.077, 5.046, 8.032], [4.72, 4.075, 12.176], [4.246, 0.691, 11.041], [6.454, 4.61, 10.177], [9.168, 7.584, 10.856], [0.234, 10.122, 12.443], [8.209, 7.485, 13.971], [4.51, 0.88, 9.466], [2.091, 8.728, 9.578], [1.692, 4.66, 9.451], [4.184, 5.686, 7.92], [3.067, 8.31, 10.822], [8.884, 2.545, 8.144], [4.571, 6.675, 5.523], [6.017, 2.934, 6.286], [1.333, 4.062, 6.527], [7.052, 1.388, 11.428], [2.433, 7.572, 12.056], [5.839, 7.858, 12.95], [3.641, 9.754, 11.386], [9.097, 10.41, 7.502], [0.361, 3.655, 12.079], [2.568, 8.235, 5.542], [3.304, 1.924, 11.6], [8.727, 3.839, 7.171], [8.014, 8.602, 11.458], [7.027, 1.245, 9.803], [7.56, 3.459, 6.081], [7.325, 8.455, 12.926], [10.188, 4.301, 6.534], [6.838, 5.413, 12.728], [1.618, 2.688, 5.692], [0.97, 7.788, 8.895], [1.392, 6.231, 9.129], [9.949, 0.675, 11.509], [4.386, 8.223, 7.619], [9.504, 4.537, 12.23], [6.209, 0.022, 7.538], [9.884, 0.635, 9.898], [0.701, 8.116, 7.36], [10.209, 9.089, 5.342], [3.129, 4.32, 10.157], [3.33, 3.6, 11.569], [6.171, 10.5, 5.908], [0.667, 1.459, 7.798], [8.459, 6.265, 10.295], [2.052, 4.029, 12.512], [4.203, 7.381, 10.137], [5.818, 1.536, 5.447], [7.659, 10.104, 5.332], [1.819, 3.884, 8.048], [4.148, 8.184, 5.996], [5.887, 1.155, 8.648], [1.2, 8.951, 6.056], [4.926, 4.071, 5.894], [9.696, 1.158, 8.388], [5.078, 9.391, 5.407], [10.034, 7.214, 12.15], [6.28, 4.294, 11.754], [1.77, 10.483, 6.068], [5.759, 2.565, 7.857], [2.237, 1.156, 19.576], [4.497, 2.911, 22.794], [0.496, 9.915, 21.206], [7.337, 8.162, 19.597], [1.024, 10.034, 18.001], [0.821, 8.2, 17.301], [7.162, 8.161, 21.691], [2.222, 2.979, 17.868], [4.499, 6.41, 22.793], [3.353, 1.162, 23.216], [5.108, 0.957, 15.207], [5.796, 8.159, 23.164], [8.39, 5.061, 14.839], [0.498, 6.413, 21.205], [5.747, 9.914, 21.207], [4.839, 3.024, 17.653], [0.544, 4.661, 23.16], [8.272, 2.911, 21.402], [8.275, 6.411, 21.4], [3.683, 2.532, 19.265], [0.61, 4.416, 16.329], [2.946, 8.456, 16.884], [1.914, 6.327, 17.817], [0.991, 4.566, 18.262], [5.641, 4.774, 15.535], [0.528, 6.122, 14.195], [8.603, 4.661, 23.213], [8.34, 6.474, 18.985], [5.744, 2.912, 21.207], [3.355, 8.162, 23.215], [7.221, 9.745, 17.178], [10.284, 8.774, 15.67], [0.493, 2.91, 21.203], [9.748, 2.91, 22.79], [3.352, 4.662, 23.218], [4.714, 0.717, 19.104], [5.794, 4.66, 23.163], [9.751, 9.91, 22.794], [9.875, 7.418, 18.289], [9.748, 6.41, 22.791], [0.546, 1.162, 23.163], [6.599, 6.153, 14.55], [1.912, 4.661, 21.69], [3.025, 9.912, 21.403], [8.467, 2.912, 19.088], [5.747, 6.411, 21.206], [5.332, 7.693, 15.464], [3.022, 6.102, 15.085], [7.706, 3.229, 17.286], [8.605, 1.163, 23.218], [4.499, 9.912, 22.792], [7.162, 1.161, 21.692], [7.138, 4.595, 19.49], [6.379, 9.873, 18.97], [3.141, 9.893, 18.71], [7.44, 1.171, 19.539], [3.022, 2.912, 21.405], [3.026, 6.41, 21.404], [3.417, 6.667, 19.281], [5.795, 1.163, 23.165], [1.911, 1.161, 21.688], [8.384, 9.712, 15.586], [8.758, 1.003, 15.323], [8.274, 9.912, 21.41], [1.913, 8.161, 21.689], [9.667, 4.743, 19.09], [8.604, 8.158, 23.217], [0.546, 8.163, 23.162], [7.161, 4.661, 21.689], [7.402, 6.214, 17.283], [1.794, 4.545, 14.74], [6.21, 4.604, 17.42], [4.1, 2.002, 16.135], [0.314, 2.009, 11.894], [4.602, 5.973, 17.818], [10.147, 2.36, 18.1], [0.303, 3.35, 13.897], [7.203, 9.754, 13.906], [9.401, 5.838, 13.48], [1.054, 8.293, 13.506], [4.67, 8.557, 18.94], [2.61, 9.858, 14.081], [2.659, 4.683, 19.636], [2.97, 2.837, 14.904], [7.012, 2.88, 11.989], [0.748, 1.469, 15.833], [9.348, 3.016, 15.718], [0.595, 4.041, 10.443], [4.777, 9.535, 14.131], [1.149, 1.359, 17.534], [3.923, 6.986, 16.341], [3.107, 0.763, 17.064], [2.16, 8.2, 19.554], [1.564, 1.235, 13.814]]}, "notes_on_the_results": {"known_limit": "Where our DFT code holds a lanthanide's 4f shell in the core, it uses pslibrary's PAW files with an added f projector. That projector was set by agreement with VASP, so a repeat in VASP isn't wholly independent. "}, "run_times": ["melt and quench of 2 cells with the learned potential PET-MAD, 64 runs (166 atoms): 2,041 to 7,983 s each on 4 vCPUs (AMD EPYC, Intel Xeon).", "r²SCAN relaxation in our DFT code, 128 runs (166 atoms): 125 to 1,268 s each on 16 vCPUs (AMD EPYC, Intel Xeon).", "HSE06 single point in our DFT code, 4 runs (166 atoms): 578 to 921 s each on 16 vCPUs (AMD EPYC, Intel Xeon)."]}